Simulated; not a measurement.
{"formula": "ZrCr2", "space_group": "Cmcm", "property": "optical response and colour of a metal", "method": {"name": "r²SCAN", "program": "dft", "known_error": "In our tests on 21 metals, its reflectance near 633 nm missed the measured one by 4 percentage points in the median, but by 19 to 28 in copper, TiN and AuAl₂, and in an earlier test by 38 in VN."}, "notes": ["The spectrum is that of independent particles, without local fields or spin–orbit coupling. The free electrons' damping isn't calculated, but taken as 0.1 eV. The transitions between bands are smeared by 0.1 eV, and their lifetimes, which would smooth peaks and dips, are left out.", "A reflectance is a flat surface's at normal incidence, and the colour is that of its mirror reflection in daylight. They and ε are means over polarisations. The film is free-standing and has that mean ε, and the sunlight is AM1.5G. The sphere is far smaller than the wavelength, and a value for a range is a mean over photon energy.", "These are the figures of the magnetic order that is given, and can change much with that order. The plasma energy and colour can be far off if the moments are false.", "The lowest plasmon is taken as the first energy at which ε₁ rises through zero with an ε₂ under 2, or under 5 if that zero is sharp. The strongest peak of energy loss can lie far higher. Over 8 eV ε₁ often grazes zero, so the plasmon can be many eV wide, and another zero could have counted. Its energy hasn't been tested against measurement.", "The remaining notes are on the crystal's structure and ground state.", "A real form can lie above another if it is made at high pressure or temperature. DFT can also misrank two forms, as r²SCAN puts rutile above anatase, and hcp Co above bcc.", "r²SCAN puts the magnetic metals Cr, Fe and Co too low in energy beside many of their compounds, so one that has been made can seem unstable, most of all where that element is among its competing phases.", "r²SCAN can give a metal moments that are too large, or that the real one lacks, and can choose the wrong order.", "r²SCAN's large moments on Cr made several metals' volumes over 5% too large in our tests."], "caution": "The crystal's structure or ground state is in some doubt; see the notes after the results.", "structure": {"cell": {"a": 5.4, "b": 8.618, "c": 8.578}, "sites": [["Zr", "8f", 0, 0.3322, 0.0627], ["Cr", "4a", 0, 0, 0], ["Cr", "4c", 0, 0.8193, 0.25], ["Cr", "8g", 0.2493, 0.077, 0.25]], "relaxed_in": "r²SCAN", "starting_structure": "a measured one from the Crystallography Open Database"}, "values": {"unscreened_plasma_energy_of_free_electrons_eV": 2.25, "least_unscreened_plasma_energy_over_polarisations_eV": 2.16, "polarisation_of_plasmon_and_onset": "none, as they are those of the mean ε", "lowest_plasmon_eV": 9.24, "interband_onset_eV": null, "reflectance_percent": {"450 nm": 52, "550 nm": 58, "633 nm": 55, "650 nm": 55}, "permittivity_at_633_nm": {"ε1": 3.3, "ε2": 24}, "interband_ε2": {"0.5 eV": 89, "0.75 eV": 63, "1 eV": 44, "1.25 eV": 35, "1.5 eV": 29, "2 eV": 25, "3 eV": 16, "5 eV": 10}, "colour_CIELAB": {"L*": 80, "a*": -3, "b*": 4, "C*": 5}, "sunlight_absorbed_by_an_opaque_piece_percent": 41, "daylight_through_a_10_nm_film_percent": 18, "width_of_hyperbolic_range_eV": 0.0, "absorption_of_a_small_sphere_in_water_um2_per_um3": {"400 to 700 nm": 13, "700 to 1350 nm": 4.6}, "mean_interband_ε2_from_800_to_2500_nm": 49}, "ground_state": {"method": "r²SCAN", "program": "dft", "energy_above_hull_meV_per_atom": 135, "magnetic_order": "ferrimagnetic"}, "notes_on_the_results": {"notes": ["The DFT code found the electrons' ground state again for the spectrum, with its own PAW datasets, at the structure that an earlier build had relaxed. The spectrum's ε₁ includes, at each photon energy, the part from the empty bands above those that are summed, and from the atoms' cores where their datasets allow that.", "The free electrons' plasma energy is 2.25 eV (2.4 along a, 2.2 along b and 2.2 along c). The mean ε₁ first rises through zero at 0.20 eV, but with an ε₂ of 172 that is too damped to count as a plasmon. The lowest zero that is sharp, or has little loss, is the plasmon at 9.24 eV.", "The mean ε₂ of the transitions between bands is already over 1 at 0.3 eV, the lowest energy that is looked at, so no onset is given. A clear window, in which it stays under 1 just above the plasmon, is looked for only where the plasmon lies under 5 eV.", "At 633 nm, depending on the polarisation, it reflects 52% along a, 57% along b and 55% along c, a contrast of 5 points.", "The absorption of a small sphere of it in water has no strong, clear peak between 0.5 and 5 eV, but rises to 51 μm² per μm³ by 5 eV. The sphere's plasmon needs ε₁ near −3.5 and a small ε₂.", "From 1.05 eV to 1.72 eV, ε₁ is negative for one polarisation and positive for another, and that is the widest of several such stretches. But to count as hyperbolic it has to be larger in size than ε₂ in both, and no such range is 0.05 eV wide. Within that stretch it comes nearest at 1.56 eV, where ε is −2.3 + 26i along a, 2.6 + 29i along b and −1.7 + 26i along c.", "The remaining notes are on the crystal's structure and ground state.", "Its volume ends 7% larger than in the measured structure from which it began, which is beyond the usual error.", "The crystal's relaxation began in space group P6_3/mmc with 12 atoms in the primitive cell, and didn't keep that symmetry.", "Another structure of this formula, one from the Materials Project in space group I4_1/amd, lies 16 meV per atom below the crystal.", "A non-collinear magnetic order, of which none was calculated, is likely to be lower."]}, "run_times": {"this_property": ["r²SCAN single point with independent-particle optics (12 atoms, 600 k-points, 122 empty bands, k·p interpolation between the k-points, spin-polarised): 5.5 min on 16 vCPUs (Intel Xeon)."]}}